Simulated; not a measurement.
{"material": "amorphous SiO₂/largely crystalline HfO₂ with an oxide layer of 50% Mg and 50% Ti", "family": "dipole layers between amorphous silica and largely crystalline hafnia", "design": {"dopant": "Mg", "codopant": "Ti", "share": 50}, "added_cations_1e14_per_cm2": {"Mg": 3.63, "Ti": 3.63}, "method": "Learned potentials made this structure. NEP89 quenched the two films, and PET-MAD relaxed them, and then, with every mass set to 25 u, melted the middle of the stack at 5000 K, held it at 3200 K for 4.5 ps, cooled it to 1400 K in 9 ps and then to 100 K, and relaxed it. r²SCAN at 500 eV (PAW, Γ point, dipole correction) then relaxed it for up to 12 steps, towards 0.12 eV/Å. Atoms tagged 0 stayed where the potentials put them, and those tagged 2 moved as one body. The undoped stacks' and crystalline oxides' values were calculated beforehand in the DFT code, with the same PAW files. A threshold shift is the vacuum step of a blank, which is the same stack with a layer of HfO₂, less this stack's.", "check_against_measurements": "This method missed its check: for six elements, differences between mean shifts were 0.32 V off, where 0.25 was allowed and predicting no change gives 0.44. That supports a large change's direction, and not its size. The other quantities are unchecked. Measured with Ti alone, in other stacks: about +0.25 V for 1 nm of its oxide (Maeng et al., Applied Physics Letters 96, 082905, 2010).", "limits": "There is no silicon channel, gate metal or fixed charge, and the layer was put at the interface by hand. The potentials have no explicit long-range electrostatics. PET-MAD's energies favour large dipoles more than r²SCAN's do, so it probably exaggerates differences between layers. The slab's free faces can set its gap. The melt's height is fixed by an assumed volume for each oxide, which the added thickness mostly repeats.", "note": "This is one small glass. Its step scatters from glass to glass by 0.6 to 1.2 V, depending on the layer, so only the mean of many is a prediction. A state's shares are as the DFT code divides it among the atoms, and another division would give other shares.", "zero_of_the_shifts": "The blank only adds HfO₂ to HfO₂, which should shift nothing, yet its vacuum step lies 0.26 ± 0.05 V from that of the stack with no layer, for an unknown cause. So the zero of these shifts is unsure by about that much, and those from the blank were mostly more negative than the measured ones. This layer's mean shift is negative from the blank and positive from the stack with no layer, so the calculation doesn't show which way it moves a threshold.", "threshold_shift_of_all_cells_V": {"mean": -0.203, "standard_error": 0.084, "cells": 128, "mean_from_the_stack_with_no_layer": 0.062}, "r2SCAN": {"vacuum_step_hafnia_less_silica_eV": -2.239, "slab_gap_eV": 2.584, "highest_filled_state_shares": {"O": 0.94, "Si": 0.04, "Hf": 0.0, "Mg": 0.02, "Ti": 0.0}, "lowest_empty_state_shares": {"O": 0.21, "Si": 0.0, "Hf": 0.04, "Mg": 0.0, "Ti": 0.75}, "threshold_shift_V": 0.887, "largest_force_left_eV_per_angstrom": 0.057, "dopants": {"Mg": {"effective_coordination_number": 4.1, "oxygen_bond_angstrom": 1.983, "share_of_its_oxygens_on_Si": 0.4, "share_of_its_oxygens_on_Hf": 0.73}, "Ti": {"effective_coordination_number": 4.3, "oxygen_bond_angstrom": 1.854, "share_of_its_oxygens_on_Si": 0.19, "share_of_its_oxygens_on_Hf": 0.75}}, "Si_O_Si_bridges": 44, "oxygens_on_one_Si": 8, "O_O_bonds": 0}, "structure_from_the_learned_potentials": {"cell_angstrom": [10.5, 10.5, 28.0], "elements": "O O O O Si O O Si O Si O Si O O O O O Si Si O O Si Si Si O Si O O O Si O O O Si Si O O O Si O Si O O Si O Si O O Si O O O O O Si O O O O O O Si O Si Si O O O Si O O Si O O Hf O O O O O Hf O Hf Hf O O O Hf Hf O Hf Hf O O Hf Hf O O O O O O O O O Hf O O Hf Hf O O O O O O O Hf O O O Hf Hf Hf O Hf Hf O O O Hf O O O Hf O O O Hf O Hf O Hf O O O Mg O Ti O O O Ti O O O O O O Mg Mg Mg Ti Ti", "tags": "11101010110011101010101001111111010100000111000000000001100111001111000111221212221211212222211111112212122121221211212111211122221221122111212211111111111111111111", "positions_angstrom": [[2.146, 5.533, 11.495], [7.095, 6.767, 11.637], [9.624, 2.651, 11.624], [5.884, 2.443, 5.33], [0.433, 2.93, 10.756], [0.564, 1.267, 5.244], [7.388, 1.769, 12.367], [8.22, 1.629, 8.13], [7.72, 8.304, 9.517], [1.744, 5.385, 9.901], [4.979, 0.571, 7.095], [3.121, 4.092, 7.512], [5.116, 8.557, 12.028], [0.496, 9.241, 9.716], [0.665, 9.585, 12.429], [8.508, 2.124, 5.09], [9.483, 7.924, 11.473], [9.2, 8.319, 5.707], [1.498, 8.271, 8.862], [8.0, 7.351, 5.101], [5.513, 0.769, 9.737], [5.835, 0.018, 8.348], [5.486, 7.064, 11.544], [1.862, 1.843, 8.607], [3.276, 1.653, 5.461], [4.406, 7.892, 8.841], [8.192, 1.992, 9.685], [2.995, 4.934, 8.935], [0.618, 4.874, 13.768], [1.713, 4.46, 12.675], [8.707, 6.178, 9.475], [1.163, 6.769, 9.355], [7.012, 6.582, 7.378], [8.279, 7.255, 10.663], [3.934, 6.487, 5.999], [3.026, 8.606, 9.311], [9.583, 1.3, 7.326], [5.411, 6.386, 5.305], [4.66, 1.943, 6.279], [0.157, 7.94, 5.058], [6.974, 6.236, 5.776], [9.093, 0.039, 11.153], [3.148, 1.767, 9.548], [8.496, 1.553, 11.219], [1.915, 0.639, 7.515], [9.534, 1.0, 5.723], [1.792, 3.168, 7.644], [2.84, 7.321, 5.14], [8.152, 7.243, 8.338], [7.395, 0.229, 7.942], [2.162, 9.77, 5.254], [4.149, 7.168, 7.441], [7.429, 4.682, 5.458], [3.195, 5.057, 6.224], [1.643, 8.293, 5.637], [3.801, 0.326, 11.712], [4.962, 6.908, 10.01], [9.048, 9.944, 5.456], [7.467, 2.858, 7.372], [4.837, 6.011, 12.582], [0.512, 4.325, 9.927], [4.391, 9.8, 12.811], [4.41, 3.12, 7.368], [1.981, 0.748, 5.87], [4.33, 1.467, 10.636], [0.621, 1.769, 9.646], [5.509, 8.974, 8.474], [4.782, 2.792, 11.337], [7.337, 3.072, 5.764], [9.196, 7.953, 7.31], [1.437, 8.235, 7.234], [10.206, 9.363, 11.153], [2.987, 4.281, 13.684], [9.647, 6.49, 18.261], [2.288, 0.501, 22.514], [0.536, 6.9, 22.939], [8.04, 4.232, 14.153], [2.292, 9.748, 20.93], [2.481, 8.616, 17.159], [5.789, 9.756, 20.927], [9.287, 0.503, 22.512], [5.789, 7.228, 21.128], [9.148, 9.857, 18.725], [5.788, 0.505, 22.511], [7.608, 3.247, 19.277], [8.171, 6.3, 15.816], [5.788, 1.978, 21.121], [7.73, 2.125, 17.335], [7.54, 8.342, 21.41], [7.539, 4.46, 22.884], [5.788, 5.755, 22.516], [0.54, 3.088, 21.412], [4.04, 4.459, 22.887], [0.569, 3.697, 19.199], [7.679, 7.157, 17.573], [2.056, 4.598, 15.488], [5.038, 0.378, 17.0], [2.02, 6.365, 18.164], [5.766, 2.851, 17.451], [5.699, 7.451, 14.769], [0.538, 4.458, 22.884], [9.289, 7.224, 21.118], [2.964, 3.599, 17.066], [7.542, 6.902, 22.938], [7.54, 8.577, 19.265], [7.539, 3.092, 21.41], [2.288, 7.221, 21.124], [0.531, 5.62, 16.243], [4.037, 8.34, 21.414], [9.241, 4.623, 18.813], [7.539, 9.71, 22.886], [0.537, 9.707, 22.881], [7.399, 0.512, 18.575], [2.289, 1.971, 21.123], [5.816, 5.701, 16.93], [4.036, 8.53, 19.227], [4.036, 6.901, 22.942], [5.823, 4.483, 18.728], [9.29, 1.974, 21.123], [5.821, 8.356, 17.299], [4.045, 3.212, 19.306], [2.426, 4.527, 18.825], [4.038, 3.091, 21.412], [3.967, 7.068, 17.462], [4.229, 5.728, 18.941], [2.464, 9.828, 18.768], [2.288, 5.751, 22.516], [5.788, 4.506, 20.929], [4.038, 1.651, 22.938], [4.04, 9.709, 22.888], [6.482, 5.644, 14.989], [7.537, 1.652, 22.936], [9.286, 9.751, 20.928], [4.115, 0.636, 19.223], [5.729, 9.844, 18.75], [9.289, 4.501, 20.926], [0.538, 1.649, 22.942], [0.677, 8.053, 15.075], [0.575, 7.45, 17.049], [3.15, 8.937, 13.633], [9.288, 5.754, 22.51], [9.16, 8.659, 17.156], [0.539, 8.337, 21.41], [2.291, 4.5, 20.931], [1.579, 3.038, 11.899], [5.635, 3.777, 14.301], [4.602, 4.065, 12.646], [9.708, 1.028, 17.574], [1.34, 9.341, 14.092], [7.401, 5.751, 18.974], [0.676, 2.991, 15.74], [1.011, 0.298, 15.134], [0.721, 1.421, 16.493], [7.547, 1.697, 15.422], [2.214, 1.05, 17.612], [8.814, 3.787, 17.045], [3.281, 6.272, 15.692], [0.567, 9.035, 19.085], [5.272, 10.441, 13.955], [9.58, 4.718, 15.249], [3.928, 7.104, 13.99], [5.615, 9.427, 15.51], [7.108, 2.697, 13.966], [4.118, 1.838, 17.766]]}, "structure_after_r2SCAN": {"cell_angstrom": [10.5, 10.5, 28.0], "elements": "O O O O Si O O Si O Si O Si O O O O O Si Si O O Si Si Si O Si O O O Si O O O Si Si O O O Si O Si O O Si O Si O O Si O O O O O Si O O O O O O Si O Si Si O O O Si O O Si O O Hf O O O O O Hf O Hf Hf O O O Hf Hf O Hf Hf O O Hf Hf O O O O O O O O O Hf O O Hf Hf O O O O O O O Hf O O O Hf Hf Hf O Hf Hf O O O Hf O O O Hf O O O Hf O Hf O Hf O O O Mg O Ti O O O Ti O O O O O O Mg Mg Mg Ti Ti", "tags": "11101010110011101010101001111111010100000111000000000001100111001111000111221212221211212222211111112212122121221211212111211122221221122111212211111111111111111111", "positions_angstrom": [[2.402, 5.515, 11.43], [7.243, 6.739, 11.629], [9.747, 2.658, 11.67], [5.884, 2.443, 5.33], [0.553, 2.955, 10.798], [0.564, 1.267, 5.244], [7.492, 1.898, 12.308], [8.22, 1.629, 8.13], [7.757, 8.299, 9.538], [1.835, 5.41, 9.898], [4.979, 0.571, 7.095], [3.121, 4.092, 7.512], [5.473, 8.739, 11.803], [0.534, 9.276, 9.659], [0.872, 9.578, 12.332], [8.508, 2.124, 5.09], [9.591, 7.955, 11.462], [9.2, 8.319, 5.707], [1.541, 8.277, 8.85], [8.0, 7.351, 5.101], [5.567, 0.832, 9.7], [5.835, 0.018, 8.348], [5.656, 7.174, 11.454], [1.862, 1.843, 8.607], [3.276, 1.653, 5.461], [4.443, 7.888, 8.827], [8.286, 2.011, 9.679], [3.04, 4.951, 8.903], [1.172, 4.965, 13.784], [2.118, 4.422, 12.61], [8.795, 6.19, 9.444], [1.211, 6.789, 9.391], [7.012, 6.582, 7.378], [8.409, 7.26, 10.641], [3.934, 6.487, 5.999], [3.068, 8.597, 9.322], [9.583, 1.3, 7.326], [5.411, 6.386, 5.305], [4.66, 1.943, 6.279], [0.157, 7.94, 5.058], [6.974, 6.236, 5.776], [9.202, 0.064, 11.203], [3.16, 1.776, 9.544], [8.618, 1.582, 11.195], [1.915, 0.639, 7.515], [9.534, 1.0, 5.723], [1.792, 3.168, 7.644], [2.84, 7.321, 5.14], [8.152, 7.243, 8.338], [7.395, 0.229, 7.942], [2.162, 9.77, 5.254], [4.149, 7.168, 7.441], [7.429, 4.682, 5.458], [3.195, 5.057, 6.224], [1.643, 8.293, 5.637], [4.037, 0.517, 11.746], [5.066, 6.911, 9.967], [9.048, 9.944, 5.456], [7.467, 2.858, 7.372], [4.975, 6.198, 12.536], [0.598, 4.361, 9.999], [4.762, 9.93, 12.687], [4.41, 3.12, 7.368], [1.981, 0.748, 5.87], [4.422, 1.611, 10.566], [0.651, 1.793, 9.676], [5.539, 8.976, 8.476], [4.889, 3.0, 11.117], [7.337, 3.072, 5.764], [9.196, 7.953, 7.31], [1.437, 8.235, 7.234], [10.318, 9.389, 11.125], [3.446, 4.133, 13.515], [10.476, 6.638, 18.146], [3.188, 0.586, 22.317], [1.436, 6.984, 22.741], [8.636, 4.46, 14.001], [3.192, 9.832, 20.733], [3.38, 8.677, 16.931], [6.689, 9.84, 20.729], [10.187, 0.587, 22.315], [6.689, 7.312, 20.93], [10.023, 9.966, 18.549], [6.688, 0.589, 22.313], [8.508, 3.334, 19.074], [8.826, 6.544, 15.578], [6.688, 2.062, 20.923], [8.576, 2.226, 17.135], [8.44, 8.426, 21.213], [8.439, 4.544, 22.686], [6.688, 5.839, 22.318], [1.44, 3.172, 21.215], [4.94, 4.543, 22.69], [1.433, 3.774, 19.018], [8.567, 7.321, 17.412], [2.73, 4.565, 15.371], [5.847, 0.428, 16.837], [2.881, 6.487, 18.088], [6.605, 2.908, 17.299], [6.125, 7.588, 14.717], [1.438, 4.542, 22.686], [10.189, 7.308, 20.92], [3.773, 3.629, 16.919], [8.442, 6.986, 22.74], [8.428, 8.693, 19.091], [8.439, 3.176, 21.212], [3.188, 7.305, 20.927], [1.259, 5.567, 16.281], [4.937, 8.424, 21.217], [10.123, 4.719, 18.583], [8.439, 9.794, 22.688], [1.437, 9.791, 22.684], [8.251, 0.594, 18.358], [3.189, 2.055, 20.925], [6.536, 5.724, 16.73], [4.93, 8.595, 19.03], [4.936, 6.985, 22.745], [6.682, 4.563, 18.535], [10.19, 2.058, 20.925], [6.718, 8.436, 17.134], [4.907, 3.294, 19.124], [3.283, 4.618, 18.649], [4.938, 3.175, 21.215], [4.837, 7.114, 17.274], [5.09, 5.799, 18.778], [3.358, 9.869, 18.557], [3.188, 5.835, 22.318], [6.688, 4.59, 20.731], [4.938, 1.735, 22.741], [4.94, 9.793, 22.69], [7.092, 5.843, 14.811], [8.437, 1.736, 22.738], [10.186, 9.835, 20.73], [4.98, 0.724, 19.066], [6.6, 9.937, 18.563], [10.189, 4.585, 20.729], [1.438, 1.733, 22.744], [1.401, 7.921, 14.915], [1.454, 7.476, 16.926], [3.55, 9.014, 13.454], [10.188, 5.838, 22.312], [10.053, 8.779, 16.981], [1.439, 8.421, 21.212], [3.191, 4.584, 20.734], [1.737, 3.018, 11.899], [6.213, 4.023, 14.133], [5.078, 4.207, 12.496], [10.523, 1.158, 17.439], [1.758, 9.309, 13.897], [8.253, 5.834, 18.724], [1.503, 2.919, 15.588], [1.558, 0.21, 15.012], [1.54, 1.388, 16.353], [8.219, 1.878, 15.229], [3.07, 1.062, 17.416], [9.59, 3.928, 16.816], [3.916, 6.236, 15.626], [1.46, 9.123, 18.878], [5.687, 10.483, 13.835], [10.184, 5.019, 15.101], [4.311, 7.268, 14.016], [6.245, 9.538, 15.359], [7.686, 2.93, 13.845], [4.946, 1.925, 17.608]]}, "run_times": ["melt and quench of 2 cells with the learned potential PET-MAD, 64 runs (164 atoms): 3,174 to 5,339 s each on 4 vCPUs (AMD EPYC, Intel Xeon).", "r²SCAN relaxation, 128 runs (164 atoms): 105 to 850 s each on 16 vCPUs (AMD EPYC, Intel Xeon).", "HSE06 single point, 4 runs (164 atoms): 424 to 1,184 s each on 16 vCPUs (AMD EPYC, Intel Xeon)."]}